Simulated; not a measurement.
{"formula": "La2YInO6", "space_group": "P2_1/c", "property": "dielectric response", "method": {"name": "r²SCAN perturbation theory, at 0 K", "program": "dft", "known_error": "In our tests against measurements, in r²SCAN, electronic permittivities of main-group and closed-shell compounds were typically 4% too high (65 crystals), and static ones from 20 to 40 were 16% off (20, mostly measured at room temperature)."}, "notes": ["The indices and the reflectance, at normal incidence, hold well below the gap and above the vibrations, and the polarisability is by Clausius and Mossotti's relation. A single permittivity is a mean over directions, and the single index and the reflectance follow from the mean electronic permittivity. The principal indices are listed lowest first, and the birefringence is their spread.", "Tensors have x along a and y in the plane of a and b, and a Born tensor is that of the atom at its site's listed position, with a row for each direction of the field. An element's sites are numbered in the structure's order.", "The listed frequencies are harmonic, at Γ and transverse, with each degenerate set given once. Stability away from Γ wasn't calculated.", "The remaining notes are on the crystal's structure and ground state.", "The gap in r²SCAN is typically 20 to 30% too narrow, by our tests."], "values": {"static_permittivity": 28.3, "electronic_permittivity": 4.34, "ionic_permittivity": 24.0, "refractive_index": 2.08, "principal_refractive_indices": [2.051, 2.093, 2.103], "birefringence": 0.052, "reflectance_below_the_gap": 0.123, "electronic_polarisability_Å3_per_formula_unit": 18.4, "static_permittivity_tensor": [[27.0, 0, 1.1], [0, 25.0, 0], [1.1, 0, 33.0]], "electronic_permittivity_tensor": [[4.42, 0, 0.02], [0, 4.38, 0], [0.02, 0, 4.21]], "born_charges_e": [{"site": "La", "mean": 4.11, "tensor": [[4.35, -0.34, 0], [-0.14, 4.25, 0.02], [-0.01, 0.01, 3.74]]}, {"site": "Y", "mean": 3.89, "tensor": [[3.93, -0.11, 0.12], [-0.17, 3.89, 0.19], [0.22, 0.12, 3.85]]}, {"site": "In", "mean": 3.41, "tensor": [[3.38, -0.09, -0.04], [-0.15, 3.42, -0.13], [-0.12, -0.07, 3.41]]}, {"site": "O1", "mean": -2.63, "tensor": [[-2.85, -0.5, 0.04], [-0.48, -2.34, -0.05], [0.05, -0.06, -2.69]]}, {"site": "O2", "mean": -2.57, "tensor": [[-2.54, 0.12, 0.02], [0.14, -2.83, 0.28], [0.02, 0.35, -2.33]]}, {"site": "O3", "mean": -2.56, "tensor": [[-2.61, -0.11, -0.1], [-0.14, -2.74, 0.19], [-0.1, 0.26, -2.34]]}], "infrared_active_frequencies_cm-1": [78, 91, 95, 100, 121, 132, 138, 141, 151, 180, 183, 195, 203, 218, 226, 233, 240, 245, 254, 269, 304, 308, 309, 331, 346, 429, 441, 453, 478, 480, 480, 492, 511], "permittivity_that_each_adds": [0.11, 0.84, 5.36, 0.69, 0.0, 1.15, 3.23, 0.11, 1.71, 0.26, 0.3, 0.92, 0.83, 1.06, 0.0, 0.34, 0.21, 2.48, 0.22, 0.05, 0.47, 0.03, 1.23, 1.46, 0.25, 0.04, 0.02, 0.15, 0.04, 0.02, 0.3, 0.0, 0.13], "other_optical_frequencies_cm-1": [99, 105, 108, 112, 116, 147, 174, 201, 242, 245, 261, 292, 321, 358, 370, 378, 386, 424, 442, 450, 483, 556, 608, 611], "highest_polar_longitudinal_frequency_cm-1": 611}, "structure": {"cell": {"a": 5.806, "b": 6.017, "c": 10.169, "beta": 124.36}, "sites": [["La", "4e", 0.2668, 0.0516, 0.7508], ["Y", "2a", 0, 0, 0], ["In", "2d", 0.5, 0, 0.5], ["O", "4e", 0.1321, 0.0521, 0.254], ["O", "4e", 0.2645, 0.6943, 0.0646], ["O", "4e", 0.3742, 0.1995, 0.0643]], "relaxed_in": "r²SCAN", "starting_structure": "a calculated one from the Alexandria database"}, "ground_state": {"method": "r²SCAN", "program": "dft", "energy_above_hull_meV_per_atom": 13, "magnetic_order": "none"}, "notes_on_the_results": {"notes": ["Of the 24.0 that the ions add to the mean permittivity, 5.36 comes from the vibration at 95 cm⁻¹ (kinetic energy 54% O, 17% La, 16% Y and 13% In), 3.23 from that at 138 cm⁻¹ (38% La, 32% O and 23% In) and 2.48 from that at 245 cm⁻¹ (52% O, 34% Y and 14% In). The lowest vibration that adds 0.1 or more is at 78 cm⁻¹ (56% La, 23% O and 12% Y), and adds 0.11. The polar vibrations' mean frequency, weighted by what each adds and taken over inverse squares, is 137 cm⁻¹.", "The lowest optical vibration's kinetic energy is 56% La, 23% O and 12% Y, and the highest one's 100% O.", "The structure's symmetry forbids piezoelectricity."]}, "run_times": {"this_property": ["r²SCAN DFPT Γ-point phonons, permittivity and Born charges with their ground state (20 atoms, 36 k-points, further k-points of its own for the field's response): 52 s on 16 vCPUs (Intel Xeon)."]}}